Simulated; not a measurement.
{"formula": "InCr5Se8", "space_group": "Cm", "property": "magnetocrystalline anisotropy and orbital moments", "method": {"name": "r²SCAN with spin–orbit coupling, in the projected form, by second variation, without the spins' canting", "program": "dft", "known_error": "On insulators with first-row d³ or high-spin d⁵ ions in our tests, it missed the measured anisotropy by up to 0.35 meV per magnetic atom. On eight of those in the DFT code, second variation missed by up to 0.13 meV, which was half of that crystal's measured value, and gave the wrong sign for one with a tiny anisotropy. r²SCAN has no unique form for spins that can tilt. On 60 random magnets with small cells, in the DFT code but with older PAW data and coarser k-meshes, the spin–orbit part in its multicollinear form, which we trust less, differed from the projected form's by a median of 21%, and had the other sign for 6."}, "notes": ["The anisotropy is for 0 K, and includes the dipolar energy. We haven't tested the orbital moments against measurements.", "An element's sites are numbered as they come in the structure.", "The remaining notes are on the crystal's structure and ground state.", "r²SCAN can choose the wrong magnetic order, or give one to a crystal that really has none."], "caution": "Some of these results are doubtful; see the notes after them.", "values": {"anisotropy_constant_MJ_per_m3": 0.063, "anisotropy_energy_meV_per_magnetic_atom": 0.024, "easy_axis": "[203]", "hard_axis": "b", "direction_is_clear_of_the_known_error": false, "spin_magnetisation_T": 0.57, "orbital_moments_μB": {"spins along [203]": {"Cr1": 0.002, "Cr2": 0.0, "Cr3": 0.004, "Cr4": 0.002, "Cr5": 0.003, "Se1": 0.007, "Se2": 0.004, "Se3": 0.009, "Se4": 0.009, "Se5": 0.008, "Se6": 0.007, "Se7": 0.004, "Se8": 0.007}, "spins along [−0.26 0 1]": {"Cr1": 0.002, "Cr2": 0.002, "Cr3": -0.002, "Cr4": 0.001, "Cr5": 0.002, "Se1": 0.005, "Se2": 0.004, "Se3": 0.008, "Se4": 0.008, "Se5": 0.008, "Se6": 0.007, "Se7": 0.005, "Se8": 0.005}}}, "structure": {"cell": {"a": 19.065, "b": 3.656, "c": 9.079, "beta": 105.31}, "sites": [["In", "2a", 0, 0, 0], ["Cr", "2a", 0.1276, 0, 0.4666], ["Cr", "2a", 0.1737, 0, 0.8247], ["Cr", "2a", 0.4682, 0, 0.4909], ["Cr", "2a", 0.7649, 0, 0.1588], ["Cr", "2a", 0.8127, 0, 0.5198], ["Se", "2a", 0.045, 0, 0.6417], ["Se", "2a", 0.2318, 0, 0.3382], ["Se", "2a", 0.2973, 0, 0.0021], ["Se", "2a", 0.3867, 0, 0.6706], ["Se", "2a", 0.5531, 0, 0.314], ["Se", "2a", 0.6394, 0, 0.9819], ["Se", "2a", 0.7078, 0, 0.6492], ["Se", "2a", 0.8924, 0, 0.3397]], "relaxed_in": "r²SCAN", "starting_structure": "a guess, made by putting other elements into another crystal's structure, and relaxing or resizing it with learned potentials"}, "ground_state": {"method": "r²SCAN", "program": "dft", "energy_above_hull_meV_per_atom": 15, "magnetic_order": "ferromagnetic"}, "notes_on_the_results": {"notes": ["Spin–orbit coupling is added to the collinear state by second variation. In r²SCAN the spin moments within atomic spheres are Cr1 2.94, Cr2 2.92, Cr3 2.88, Cr4 2.93, Cr5 2.94, Se1 −0.10, Se2 −0.08, Se3 −0.15, Se4 −0.13, Se5 −0.11, Se6 −0.12, Se7 −0.09, Se8 −0.11 μB. Without spin–orbit coupling, and on a rough k-mesh, the gap is about 0.6 eV.", "The easiest direction comes out as [203]. Spins along [−0.26 0 1] cost 0.0240 meV per magnetic atom more, and along b, the hardest, 0.0285. The barrier between the first two is K = 0.063 MJ/m³, to within about 0.001 from the k-points and their smearing. K is less than semilocal functionals usually miss by in an insulator, so which direction is easier isn't settled.", "In meV per magnetic atom, the energy along [−0.26 0 1] less that along [203] is made of +0.0206 from spin–orbit coupling in second variation and +0.0034 from the dipolar fields between the atoms (without a sample's shape). Half the change in each element's spin–orbit energy is In +0.0027, Cr −0.0105, Se +0.0272. That splits what two elements cause together equally between them, and would add up to the first part if second order were exact.", "Orbital moments are means over a site's atoms, projected on orthogonalised (Löwdin) atomic orbitals, in second variation, and positive where parallel to the atom's spin.", "The anisotropy field 2|K|/M would be 0.276 T and the hardness 0.49, but no field, magnetic hardness or energy product is given as a value, since K's sign isn't settled.", "The dipolar part is summed over the spin density of the run without spin–orbit coupling. It leaves out each atom's field on itself, taking an atom to be all the points that lie nearest to it. With touching spheres as the atoms, it would be +0.0029 meV per magnetic atom, in place of +0.0034.", "In its projected form, r²SCAN sees the spin density only along the direction that is being tested, so a tilt of the spins away from that direction has no exchange field. Symmetry lets the spins cant when they lie along some of these directions. The projected form leaves out the energy of that canting, which can exceed the whole anisotropy, and reverse its sign. Second variation in the multicollinear form, which includes canting but can also give an ion a false anisotropy, above all one of spin ½, would make the whole energy along [−0.26 0 1] less that along [203] +0.0200 meV per magnetic atom, in place of +0.0240.", "The finest k-mesh has 480 points, with a smearing of 0.05 eV. The directions are compared by their free energies at that smearing. The PAW data and the cutoff, of 528 eV, are the defaults of the DFT code.", "The remaining notes are on the crystal's structure and ground state.", "The gap depends on the magnetic order: on the k-points of the final runs in r²SCAN, an order with opposed spins at +3.2 meV per Cr has a gap about 0.4 eV wider than the given order's.", "Without a U, the gap in r²SCAN of a compound with moments on an open d shell can be several times too narrow."]}, "run_times": {"this_property": ["r²SCAN single point (14 atoms, 60 k-points, spin-polarised): 65 s on 4 vCPUs (Intel Xeon).", "NumPy and SciPy, dipolar sum over the spin density: 18 s on 4 vCPUs (Intel Xeon).", "r²SCAN single point with force-theorem magnetic anisotropy, continued from the converged state, 3 runs (14 atoms, 60 k-points, spin-polarised): from 2.6 min to 13 min (480-point k-mesh for the non-self-consistent bands) on 4 vCPUs (Intel Xeon), summing to 25 min.", "Together these used 1.7 vCPU-hours."]}}